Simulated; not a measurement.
{"film": "amorphous In–Ga–Zn oxide (In:Ga:Zn = 5:1:3)", "defect": "an oxygen vacancy", "method": "Plane-wave PAW DFT in VASP 6.6.1, with the potentials In_d, Ga_d_GW, Zn, O and H, at 450 eV, in a periodic amorphous cell of about 72 metal atoms, made self-consistent at the one k-point (¼, ¼, ¼). Each run begins with a rough one in PBEsol, which in a charged cell gives a BRMIX warning, as it starts from neutral atoms. Every run is a single point at a structure that r²SCAN relaxed in our DFT code, in a cell that a learned potential had quenched. A defect's structure is a minimum from a search about one site. It needn't be the lowest there, nor its charge the stable one. The cell has one defect for about 100 O, and a uniform background cancels any charge. Its O are matched to the perfect film's by the least movement, which also names any vacant site, and a distance from the defect is from the nearest of that site and its H. r²SCAN and LAK are meta-GGAs, and HSE06 is a screened hybrid. A shift is a core electron's binding energy, as XPS sees it, less its element's mean in the perfect cell. An initial-state shift has no hole, and is that of the depth of r²SCAN's 1s level, for the metals too. A shift with the hole comes from the cost in total energy of taking an electron from one atom's O 1s, In 3d, Ga 2p or Zn 2p shell and out of the cell, while the valence electrons relax, without spin, and the atoms and the other core electrons are held. That cost less the 1s level's depth is set against its mean over eight O, or two atoms of that metal, drawn at random from the perfect cell, and the difference is added to the initial-state shift. A defect's cell is aligned with the perfect one on the levels of the half of the atoms that lie furthest from the defect. The atoms described are any hydroxyl's O, the nearest metal to any H on metal and, where electrons are trapped, the nearby metal or pair of metals whose spheres gain most s electrons in r²SCAN. Beside an H, those must also match the metals that hold the electrons in our DFT code. If that leaves no O or no metal, the most changed one is added, which is that within 4 Å whose 1s level the defect moves most, up or down. In, Ga and Zn count as bonded to O within 2.65, 2.35 and 2.5 Å, and to H within 2.45, 2.2 and 2.25, and H to O within 1.3.", "film's_making": "The film is modelled by 6 cubic, periodic and stoichiometric cells of 168 atoms, with no surface and no hydrogen of their own. A learned potential cooled each from a melt, at 10 K/ps from 1,900 to 700 K, at no pressure. 2 more of this film's cells were dropped for beginning to crystallise. r²SCAN relaxed the cells to zero pressure, though a cube keeps a shear stress of about 1 GPa, and aged them: it put a vacancy (neutral, and +2) or a proton at each O, or a hydride beside each metal atom, relaxed, undid that and relaxed again, and kept any form that was over 0.04 eV lower with no O–O or metal–metal bond. A wider search can still find lower ones. A sputtered or ALD film isn't made so, and its structure may differ.", "known_errors": "An initial-state shift can have the wrong sign beside a defect: in our first 450 or so defects, r²SCAN's hole added 0.4 to 1.0 eV at a hydroxyl, and took 0.3 to 1.0 eV from a metal with trapped electrons, 0.2 ± 0.1 from a hydride's metal and 0.1 ± 0.2 from an O beside a vacancy. Beside a charged defect that was alone, with no free carriers, the shifts would be roughly 0.2 eV higher for each positive charge and lower for each negative one, which can be 100% of them, and that isn't added. The few drawn atoms leave the zero of the shifts with a hole unsure by about 0.04 eV, or 8% of a shift of 0.5 eV. In five defects' cells, a cutoff of 600 eV or four k-points moved r²SCAN's shifts by at most 0.01 eV, or 2% of their mean size. Between gases, such shifts were within about 5% of those of PySCF with all electrons, though each metal had only two or three gases. No larger cell was tried, and no second code has repeated a film.", "lab_check": "Against hydroxyls' measured O 1s shifts in eight crystalline hydroxides and oxyhydroxides, r²SCAN's were 14% (0.16 eV) off on average, mostly too small, which passes our bar of 25%. LAK's and HSE06's were 12% off. In amorphous InGaZnO₄, ZnGa₂O₄ and ZnAl₂O₄, seven separations of O 1s from a metal's line, less the same in that metal's own oxide, were 92% (0.23 eV) off in r²SCAN, which misses that bar, though the sources themselves scatter by 0.1 to 0.3 eV. The shifts of metal–metal bonds in GaSe and InSe had the right sign and were 33% too small, but are too few for a test. No shift at a vacancy or a hydride was checked.", "series": "XPS shifts: oxygen vacancies in amorphous In–Ga–Zn oxide (In:Ga:Zn = 5:1:3)", "cell": {"name": "cell 1, site 163", "atoms_with_no_defect": "In40 Ga8 Zn24 O96", "side_Å": 12.89, "film's_density_g/cm³": 6.31}, "charge": "0", "metals_about_the_vacant_site_in_the_perfect_film": "In2Zn", "atoms_within_4_Å_of_the_defect_or_described_below,_by_their_numbers_in_this_cell,_xyz_in_Å": "the vacant site: 0.00 0.00 0.00; In 20: 0.60 -1.18 -0.27; In 3: -1.11 0.87 -1.51; Zn 57: 0.81 1.92 0.81; O 73: 1.54 -1.43 1.67; O 136: -0.40 2.61 -0.54; O 127: -1.14 1.08 2.27; O 121: 2.49 1.25 -0.22; O 146: 1.71 -1.26 -2.17; O 128: -2.05 -1.05 -2.09; In 18: 0.43 -0.16 3.15; O 124: -0.59 -3.14 -0.43; O 152: -2.98 1.23 -0.33; Zn 66: -1.52 -2.65 1.17; O 130: 0.44 1.32 -3.03; O 100: 1.89 1.35 2.44; O 119: -1.11 -1.63 2.87; O 99: -3.12 -1.44 0.92; Zn 69: -2.23 3.01 0.12; In 14: 3.47 0.19 1.44; In 19: -2.81 -0.30 2.69", "about_this_form": ["In r²SCAN this form's highest filled level lies 0.3 to 0.7 eV under the conduction edge. "], "atoms": [{"line": "O 1s of atom 127", "is": "the most changed O within 4 Å", "neighbours_(and_how_many_O_each_metal_has)": "Ga at 1.82 Å (4 O), In at 2.18 Å (6 O), In at 2.21 Å (6 O)", "from_the_defect_Å": 2.76, "in_the_perfect_film": "Ga at 1.80 Å (4 O), In at 2.15 Å (6 O), In at 2.19 Å (6 O)", "moved_from_there_Å": 0.09, "initial-state_shift_in_r²SCAN_eV": 0.15, "of_which_the_change_from_the_perfect_film_eV": 0.31, "shift_with_the_hole_eV": {"r²SCAN": 0.2, "LAK": 0.21, "HSE06": 0.21}}, {"line": "In 3d of atom 20", "is": "a metal with a share of the trapped electrons", "neighbours": "O at 2.17, 2.21 and 2.30 Å; nearest metal In at 2.94 Å", "from_the_defect_Å": 1.35, "in_the_perfect_film": "O at 2.05, 2.06, 2.14, 2.28 and 2.32 Å; nearest metal Ga at 2.95 Å", "moved_from_there_Å": 0.74, "s_electrons_gained_in_r²SCAN": 0.22, "initial-state_shift_in_r²SCAN_eV": 0.81, "of_which_the_change_from_the_perfect_film_eV": 0.31, "shift_with_the_hole_eV": {"r²SCAN": 0.15, "LAK": 0.16, "HSE06": 0.13}}, {"line": "In 3d of atom 3", "is": "a metal with a share of the trapped electrons", "neighbours": "O at 2.12, 2.21, 2.22, 2.23 and 2.23 Å; nearest metal Zn at 2.91 Å", "from_the_defect_Å": 2.06, "in_the_perfect_film": "O at 2.09, 2.17, 2.18, 2.19, 2.24 and 2.26 Å; nearest metal Zn at 2.86 Å", "moved_from_there_Å": 0.06, "s_electrons_gained_in_r²SCAN": 0.05, "initial-state_shift_in_r²SCAN_eV": 0.21, "of_which_the_change_from_the_perfect_film_eV": 0.46, "shift_with_the_hole_eV": {"r²SCAN": -0.25, "LAK": -0.3, "HSE06": -0.3}}], "other_atoms_within_4_Å": {"columns": "the atom (and its neighbours), its distance from the defect in Å, its initial-state shift in r²SCAN, and the change in that from the perfect film, in eV", "rows": ["Zn 57 (4 O, was 5 O) 2.24 0.38 0.57", "O 73 (In3Ga, was In2Ga) 2.68 0.29 0.04", "O 136 (In2Zn2) 2.70 0.07 0.23", "O 121 (In2GaZn) 2.80 0.07 0.05", "O 146 (In2GaZn) 3.04 0.63 -0.10", "O 128 (In4) 3.11 0.43 -0.10", "In 18 (6 O) 3.18 -0.06 0.02", "O 124 (In3Zn) 3.23 0.75 -0.30", "O 152 (In2Zn2) 3.24 -0.42 -0.01", "Zn 66 (4 O) 3.27 0.25 0.06", "O 130 (In3Zn) 3.34 -0.16 -0.02", "O 100 (In2Zn2) 3.37 0.22 0.03", "O 119 (In3Zn) 3.48 -0.08 -0.02", "O 99 (In3Zn) 3.56 0.02 -0.08", "Zn 69 (4 O) 3.75 -0.29 0.04", "In 14 (6 O, was 5 O) 3.76 -0.06 -0.12", "In 19 (6 O) 3.91 -0.10 0.07"]}, "initial-state_shifts_in_r²SCAN_of_the_cell's_95_O": {"mean_change_from_the_perfect_film_of_the_12_within_4_Å_eV": 0.0, "greatest_eV": {"here": 0.75, "at_the_same_sites_in_the_perfect_film": 1.18}, "number_over_+0.8_eV": {"here": 0, "at_the_same_sites_in_the_perfect_film": 2}}, "mean_seconds_for_one_hole_on_16_vCPUs,_with_the_last_two_starting_from_r²SCAN's_orbitals": {"the start in PBEsol": 266, "r²SCAN": 427, "LAK": 616, "HSE06": 2790}, "run_times": ["r²SCAN ground state, with core levels and field gradients, in VASP, 2 runs (167 to 168 atoms): 720 to 746 s each on 16 vCPUs (AMD EPYC, Intel Xeon).", "single points with a core hole in r²SCAN, then LAK, then HSE06, in VASP, 3 runs (167 atoms): 3,517 to 4,851 s each on 16 vCPUs (AMD EPYC, Intel Xeon).", "LAK ground state, with core levels and field gradients, in VASP (167 atoms): 886 s on 16 vCPUs (AMD EPYC).", "HSE06 ground state, with core levels and field gradients, in VASP (167 atoms): 3,582 s on 16 vCPUs (AMD EPYC)."]}